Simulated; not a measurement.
{"formula": "CaScO(BO3)", "space_group": "Pnma", "property": "effective masses", "method": {"name": "r²SCAN without spin–orbit coupling or phonons, as the bare bands' conductivity masses, averaged over each edge's carriers at 300 K", "program": "The DFT code and BoltzTraP2 26.3.1"}, "notes": ["A carrier's mass is the harmonic mean over directions.", "The distance to the next band is the least at one k-point, among the states within 0.1 eV of the edge.", "The remaining notes are on the crystal's structure and ground state.", "The gap in r²SCAN is typically 20 to 30% too narrow, by our tests."], "caution": "Some of these results are doubtful; see the notes after them.", "structure": {"cell": {"a": 10.272, "b": 3.349, "c": 9.387}, "sites": [["Ca", "4c", 0.089, 0.25, 0.1563], ["Sc", "4c", 0.1085, 0.25, 0.5733], ["B", "4c", 0.1966, 0.25, 0.8649], ["O", "4c", 0.0028, 0.25, 0.3839], ["O", "4c", 0.0635, 0.25, 0.8752], ["O", "4c", 0.2576, 0.25, 0.7339], ["O", "4c", 0.2682, 0.25, 0.9897]], "relaxed_in": "r²SCAN", "starting_structure": "a measured one from the Crystallography Open Database"}, "values": {"electron_mass_mₑ": 3.2, "electron_masses_by_direction_mₑ": {"along b": 1.4, "along c": 7.7, "along a": 11}, "electron_density_of_states_mass_mₑ": 3.7, "effective_density_of_conduction_states_at_300_K_per_cm3": 1.8e+20, "conduction_bottom_at": "Γ", "distance_to_the_next_conduction_band_eV": 0.0, "hole_mass_mₑ": 3.4, "hole_masses_by_direction_mₑ": {"along a": 2.1, "along c": 4.0, "along b": 6.2}, "hole_density_of_states_mass_mₑ": 3.4, "effective_density_of_valence_states_at_300_K_per_cm3": 1.6e+20, "valence_top_at": "Γ", "distance_to_the_next_valence_band_eV": 0.06}, "ground_state": {"method": "r²SCAN", "program": "dft", "energy_above_hull_meV_per_atom": 0, "magnetic_order": "none"}, "notes_on_the_results": {"on_the_method": {"known_error": "We have no test on bands as narrow as its electrons' and holes', whose masses depend strongly on the functional, and whose real carriers often hop as small polarons."}}, "run_times": {"this_property": ["r²SCAN single point with band energies, 5 runs (28 atoms, 32 k-points): from 15 s (bands at 40 k-points) to 64 s (bands at 320 k-points) on 16 vCPUs (AMD EPYC), summing to 2.8 min.", "BoltzTraP2, band interpolation and Boltzmann transport (28 atoms, 8 bands, 385 irreducible k-points): 4 s on 4 vCPUs (AMD EPYC).", "Together these used 45 vCPU-minutes."]}}